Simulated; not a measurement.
{"formula": "CaSO4", "space_group": "Pnma", "property": "Bader charges", "method": {"name": "r²SCAN, with Bader's analysis of the density", "program": "our DFT code", "known_error": "In our tests on over 100 crystals, our DFT code's and VASP's mean charges of an element differed by 0.01 e in the median, and by about 0.3 e at most, in perchlorates, where our DFT code's match a calculation with all the electrons."}, "notes": ["A Bader charge is not an oxidation state: in a salt it's usually smaller, and in an alloy it also counts how the atoms share the space.", "Our own script averages the atoms' charges, and gives any maximum of the density on a bond between two like atoms of a non-metal or metalloid to those atoms.", "The remaining notes are on the crystal's structure and ground state.", "The gap in r²SCAN is typically 20 to 30% too narrow, by our tests."], "structure": {"cell": {"a": 7.811, "b": 5.3, "c": 6.826}, "sites": [["Ca", "4c", 0.1924, 0.25, 0.1786], ["S", "4c", 0.0529, 0.25, 0.6772], ["O", "4c", 0.1991, 0.25, 0.54], ["O", "4c", 0.3884, 0.25, 0.9251], ["O", "8d", 0.0637, 0.0208, 0.8029]], "relaxed_in": "r²SCAN", "starting_structure": "a calculated one from the Materials Project"}, "values": {"mean_charges_e": {"Ca": 1.72, "S": 4.1, "O": -1.45}, "mean_basin_volumes_Å3": {"Ca": 12.3, "S": 3.2, "O": 13.8}}, "ground_state": {"method": "r²SCAN", "program": "our DFT code", "energy_above_hull_meV_per_atom": 44, "magnetic_order": "none"}, "notes_on_the_results": {"notes": ["The remaining notes are on the crystal's structure and ground state.", "The crystal lies 44 meV per atom above another structure of this formula, a measured one (COD 9017811) in space group Cmcm."]}, "run_times": {"this_property": ["Our DFT code, r²SCAN single point with Bader charges (24 atoms, 144 k-points): 15 s on 16 vCPUs (AMD EPYC)."]}}